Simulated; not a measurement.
{"formula": "Hf2Ni2GaSb", "space_group": "I-42d", "property": "orbital make-up of the electronic states", "method": {"name": "r²SCAN, with Löwdin's projections of the states", "program": "our DFT code", "known_error": "In our tests on 61 crystals, our DFT code and VASP agreed within 0.05 eV on a centre and 1 point on a share nine times in ten, but another choice of orbitals often changes a share by 10 to 60% of itself, and typically moves a centre by 0.1 eV, or by 0.3 for an early metal's d and 0.7 for a metal's p."}, "notes": ["Our DFT code projects the states on free atoms' orbitals, made orthogonal by Löwdin's method, and our own script averages over energy, so counts and shares are approximate.", "A shell's centre is the mean energy of the middle 80% of its filled states, over all its element's atoms, and its marks are the means around their 10% and 90% points. Its count includes its share of the bonds, so a formally empty shell has one too.", "Energies are from the valence-band top, and states are counted down to −12 eV, or −17 for Hf 5d, Ga 4s, Ga 4p, Sb 5s and Sb 5p. A shell may have gaps between its marks, so its centre is a mean and needn't be a level. Weight in a distant band can pull a mark far out, and the centre too.", "The shares of the highest filled and the lowest empty state are means over any states that are degenerate with them. Those within 0.3 eV can differ, since a flatter band nearby can outweigh that state.", "The rest of the states lies in shells that aren't named, such as most elements' outer s, or in no orbital, as between the atoms. Most metals' empty p shells aren't projected on, so their neighbours' counts and shares take in part of that weight.", "These states are calculated without spin–orbit coupling, which would split Hf 5d and Sb 5p.", "The remaining notes are on the crystal's structure and ground state.", "In an intermetallic compound, boride, carbide or silicide of a transition metal, the gap in r²SCAN can be too wide as well as too narrow."], "structure": {"cell": {"a": 5.967, "c": 11.905}, "sites": [["Hf", "8c", 0, 0, 0.2423], ["Ni", "8d", 0.2506, 0.25, 0.125], ["Ga", "4a", 0, 0, 0], ["Sb", "4b", 0, 0, 0.5]], "relaxed_in": "r²SCAN", "starting_structure": "a calculated one from the Open Quantum Materials Database"}, "values": {"filled_shells": {"Hf 5d": {"electrons_per_atom": 3.1, "centre_eV": -2.23, "lower_mark_eV": -6.1, "upper_mark_eV": -0.4}, "Ni 3d": {"electrons_per_atom": 8.8, "centre_eV": -2.19, "lower_mark_eV": -3.3, "upper_mark_eV": -1.2}, "Ga 4s": {"electrons_per_atom": 1.2, "centre_eV": -6.46, "lower_mark_eV": -7.5, "upper_mark_eV": -3.4}, "Ga 4p": {"electrons_per_atom": 2.6, "centre_eV": -2.06, "lower_mark_eV": -5.0, "upper_mark_eV": -0.4}, "Sb 5s": {"electrons_per_atom": 1.5, "centre_eV": -10.36, "lower_mark_eV": -11.1, "upper_mark_eV": -6.3}, "Sb 5p": {"electrons_per_atom": 3.7, "centre_eV": -3.73, "lower_mark_eV": -5.6, "upper_mark_eV": -1.0}}, "shares_within_0.3_eV_of_the_valence_band_top_percent": {"Hf 5d": 66, "Ga 4p": 16, "Ni 3d": 8, "Sb 5p": 3, "the rest": 7}, "shares_within_0.3_eV_of_the_conduction_band_bottom_percent": {"Hf 5d": 44, "Ni 3d": 36, "Ga 4p": 11, "Sb 5p": 5, "the rest": 3}, "shares_of_the_highest_filled_state_percent": {"Hf 5d": 86, "Ga 4p": 4, "Sb 5p": 2, "Ni 3d": 1, "the rest": 7}, "shares_of_the_lowest_empty_state_percent": {"Ni 3d": 42, "Hf 5d": 40, "Ga 4p": 10, "Sb 5p": 5, "the rest": 3}}, "ground_state": {"method": "r²SCAN", "program": "our DFT code", "energy_above_hull_meV_per_atom": 0, "magnetic_order": "none"}, "run_times": {"this_property": ["Our DFT code, r²SCAN single point with density of states (12 atoms, 6×6×6 k-mesh, 11×11×11 k-mesh for the density of states): 50 s on 16 vCPUs (AMD EPYC)."]}}